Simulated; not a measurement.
{"formula": "Ge5Si11", "space_group": "P1", "property": "Seebeck coefficient against doping and temperature", "of": {"carriers": "holes"}, "method": {"name": "Boltzmann equation at a constant relaxation time, on r²SCAN's bands with spin–orbit coupling", "program": "The DFT code and BoltzTraP2 26.3.1", "known_error": "In our tests on 18 doped crystals with gaps under 1 eV in r²SCAN, it missed 76 measured coefficients by 24 μV/K in the median, and nine in ten by under 100. Our checks add no k-points between the lines that a note describes, so a value can occasionally be off by several times what they show, above all where many bands cross near an edge, as in a supercell."}, "notes": ["Each mass is that of one parabolic band with as many holes and the same conductivity or Seebeck coefficient. Those are of the holes alone, and count the undoped crystal's own among them.", "The values without an axis are for grains of all orientations side by side. In so low a symmetry the axes are the conductivity's principal ones, which are found anew at each doping and temperature.", "While one sign of carrier conducts, the coefficient depends on how the relaxation time changes with energy, and not on its length. The second set of values has scattering in proportion to the density of states, which in doped crystals missed measurements by more, nearly always falling short, and sometimes had the wrong sign.", "Doping only moves the Fermi level in the static crystal's bands, which is crude at 10²¹ per cm³. Phonon drag and polarons are left out, and whether the crystal can be so doped or so heated isn't calculated."], "caution": "Some of these results are doubtful; see the notes after them.", "values": {"net_doping_per_cm3": [1e+18, 1e+19, 1e+20, 1e+21], "seebeck_coefficient_microvolt_per_K": {"300 K": [457, 271, 121, 29], "600 K": [568, 380, 197, 58], "900 K": [177, 414, 245, 83]}, "seebeck_coefficient_with_scattering_by_density_of_states_microvolt_per_K": {"300 K": [351, 175, 73, 15], "600 K": [482, 294, 135, 31], "900 K": [246, 349, 183, 48]}, "seebeck_coefficient_by_axis_microvolt_per_K": {"best conducting": {"300 K": [450, 264, 117, 28], "600 K": [562, 373, 192, 58], "900 K": [176, 410, 240, 87]}, "second": {"300 K": [457, 271, 123, 30], "600 K": [571, 383, 200, 59], "900 K": [208, 419, 248, 82]}, "third": {"300 K": [null, null, null, 29], "600 K": [573, 385, 200, 56], "900 K": [147, 414, 246, 81]}}, "conductivity_over_relaxation_time_1e18_per_ohm_m_s": {"300 K": [0.078, 0.77, 7.8, 71], "600 K": [0.078, 0.77, 7.7, 70], "900 K": [0.22, 0.79, 7.5, 68]}, "conductivity_over_relaxation_time_by_axis_1e18_per_ohm_m_s": {"best conducting": {"300 K": [0.091, 0.89, 8.6, 75], "600 K": [0.086, 0.85, 8.3, 73], "900 K": [0.23, 0.84, 8.0, 71]}, "second": {"300 K": [0.076, 0.75, 7.6, 73], "600 K": [0.077, 0.76, 7.7, 72], "900 K": [0.21, 0.79, 7.6, 70]}, "third": {"300 K": [null, null, null, 67], "600 K": [0.071, 0.7, 7.1, 65], "900 K": [0.21, 0.73, 7.0, 63]}}, "undoped_seebeck_coefficient_microvolt_per_K": {"600 K": null, "900 K": -4}, "undoped_seebeck_coefficient_with_scattering_by_density_of_states_microvolt_per_K": {"600 K": 150, "900 K": 111}, "undoped_seebeck_coefficient_by_axis_microvolt_per_K": {"best conducting": {"600 K": -35, "900 K": -9}, "second": {"600 K": null, "900 K": null}, "third": {"600 K": null, "900 K": 36}}, "undoped_conductivity_over_relaxation_time_1e18_per_ohm_m_s": {"600 K": 0.011, "900 K": 0.2}, "undoped_conductivity_over_relaxation_time_by_axis_1e18_per_ohm_m_s": {"best conducting": {"600 K": 0.012, "900 K": 0.22}, "second": {"600 K": 0.011, "900 K": 0.2}, "third": {"600 K": 0.01, "900 K": 0.2}}, "undoped_carriers_of_each_sign_per_cm3": {"600 K": 6.7e+16, "900 K": 1.4e+18}, "fermi_level_below_the_valence_band_top_eV": {"300 K": [-0.06, 0.01, 0.11, 0.38], "600 K": [-0.19, -0.07, 0.08, 0.37], "900 K": [-0.29, -0.16, 0.03, 0.36]}, "conductivity_mass_in_electron_masses": {"300 K": [0.36, 0.37, 0.36, 0.39], "600 K": [0.36, 0.36, 0.36, 0.4], "900 K": [0.37, 0.37, 0.37, 0.42]}, "seebeck_mass_in_electron_masses": {"300 K": [0.76, 0.81, 0.98, 0.97], "600 K": [0.95, 0.96, 1.0, 0.98], "900 K": [0.99, 1.0, 1.0, 0.97]}, "highest_power_factor_over_relaxation_time_1e10_W_per_m_K2_s": {"300 K": 12, "600 K": 34, "900 K": 58}, "doping_at_that_power_factor_per_cm3": {"300 K": 2e+20, "600 K": 3e+20, "900 K": 4e+20}, "seebeck_coefficient_at_that_power_factor_microvolt_per_K": {"300 K": 94, "600 K": 131, "900 K": 147}, "with_a_coefficient_of_at_least_100_microvolt_per_K": {"highest_power_factor_over_relaxation_time_1e10_W_per_m_K2_s": {"300 K": 12}, "doping_at_that_power_factor_per_cm3": {"300 K": 1e+20}, "seebeck_coefficient_at_that_power_factor_microvolt_per_K": {"300 K": 101}}, "gap_of_these_bands_eV": 0.7}, "structure": {"cell": {"a": 6.746, "b": 10.303, "c": 10.304, "alpha": 81.78, "beta": 83.73, "gamma": 70.9}, "sites": [["Ge", "1a", 0, 0, 0], ["Ge", "1a", 0.0012, 0.2508, 0.2502], ["Ge", "1a", 0.0026, 0.8747, 0.3741], ["Ge", "1a", 0.3693, 0.6746, 0.7389], ["Ge", "1a", 0.3714, 0.4253, 0.4812], ["Ge", "1a", 0.3719, 0.0438, 0.6136], ["Ge", "1a", 0.4946, 0.4347, 0.6924], ["Ge", "1a", 0.5025, 0.1852, 0.4356], ["Ge", "1a", 0.8723, 0.7317, 0.5513], ["Ge", "1a", 0.8784, 0.3564, 0.674], ["Si", "1a", 0.0007, 0.6251, 0.1264], ["Si", "1a", 0.0001, 0.375, 0.8794], ["Si", "1a", 0.3711, 0.2931, 0.8656], ["Si", "1a", 0.3738, 0.547, 0.1103], ["Si", "1a", 0.3793, 0.17, 0.2312], ["Si", "1a", 0.3799, 0.7965, 0.3584], ["Si", "1a", 0.379, 0.9192, 0.9876], ["Si", "1a", 0.4967, 0.8105, 0.562], ["Si", "1a", 0.4994, 0.3132, 0.0637], ["Si", "1a", 0.4984, 0.0608, 0.8182], ["Si", "1a", 0.5018, 0.9369, 0.188], ["Si", "1a", 0.502, 0.5654, 0.3093], ["Si", "1a", 0.5016, 0.6868, 0.9424], ["Si", "1a", 0.8707, 0.2367, 0.0467], ["Si", "1a", 0.8692, 0.9836, 0.7971], ["Si", "1a", 0.8729, 0.8577, 0.1716], ["Si", "1a", 0.8732, 0.4874, 0.2966], ["Si", "1a", 0.874, 0.608, 0.9261], ["Si", "1a", 0.878, 0.1089, 0.4239], ["Si", "1a", 0.9922, 0.7503, 0.7564], ["Si", "1a", 0.9958, 0.4991, 0.4983], ["Si", "1a", 0.9956, 0.1209, 0.6269]], "relaxed_in": "r²SCAN", "starting_structure": "a calculated one from the Open Quantum Materials Database"}, "ground_state": {"method": "r²SCAN", "program": "dft", "energy_above_hull_meV_per_atom": 7, "magnetic_order": "none"}, "notes_on_the_results": {"notes": ["The undoped crystal's own electrons and holes change the coefficient by 10 μV/K or more up to 10¹⁹ per cm³ at 900 K, and the second set's often at heavier doping and lower temperature too. Those values hang on the gap, and on giving electrons and holes the same relaxation time. r²SCAN usually makes a gap too narrow. HSE06 gives these bands a gap of 1.03 eV.", "The bands have a gap of 0.70 eV, against a gap of 0.74 eV without spin–orbit coupling.", "Within 0.3 eV of their top, the valence bands have maxima at Γ (one valley, shared by 2 bands) and at Γ (one valley, 0.14 eV lower).", "The sums count the calculated bands' states within 1.2 eV of the band edges, with BoltzTraP2's limit on the Fermi function's argument (fd._FD_XMAX) set to 60. For the second set, our script finds the mean squared velocity at each energy in bins of 0.005 meV, on up to eight randomly shifted k-meshes.", "BoltzTraP2 interpolated the bands from 1,624 k-points that symmetry leaves distinct, and misses further points near the edges by about 5 meV. The crystal's lattice planes lie up to 10.2 Å apart, so each k-point near a band edge was put on a line of 12 across the zone, at right angles to those planes. As a check, the sums were repeated with lines of half as many, and with a Fourier series that is smoother from one line to the next, each time with other random shifts. That changes the given tables of Seebeck coefficients and conductivities by 5% or less, with a coefficient's size taken as at least 86 μV/K and at most 500. Any that it changes by over 5%, or doesn't give, is null, as is an axis's coefficient wherever its conductivity is. So is any mass or power factor that rests on one, or itself changes by over 10%, or whose best doping isn't settled.", "The undoped values hang on the gap, and the coefficient above all on the assumption that electrons and holes have the same relaxation time. At 900 K the two sets disagree even in its sign, so the bands alone don't settle it. At 600 K they hold only for a perfect crystal, since a real one's defects can outnumber so few carriers. At 300 K so few carriers cross the gap that they aren't given.", "The highest power factor is sought among the dopings of 10¹⁷ to 10²¹ per cm³ that give the coefficient the carriers' own sign, and leave the Fermi level within 0.5 eV of the gap. At 300 K its coefficient is under 100 μV/K in size, so the carriers' own conduction of heat would leave a poor thermoelectric.", "The remaining notes are on the crystal's structure and ground state.", "At its size, the gap in r²SCAN is typically 20 to 40% too narrow, by our tests, and can be under half the real one."]}, "run_times": {"this_property": ["r²SCAN+SOC single point with band energies, 5 runs (32 atoms, 32 k-points): from 2.0 min (bands at 38 k-points) to 5.8 min (bands at 142 k-points) on 16 vCPUs (AMD EPYC), summing to 22 min.", "r²SCAN+SOC single point with band energies, 7 runs (32 atoms, 32 k-points): from 4.8 min (bands at 155 k-points) to 20 min (bands at 154 k-points) on 16 vCPUs (Intel Xeon), summing to 79 min.", "BoltzTraP2, band interpolation and Boltzmann transport, 3 runs (32 atoms, 30 bands): from 26 s (1,624 irreducible k-points) to 37 s (1,438 irreducible k-points) on 4 vCPUs, summing to 99 s.", "BoltzTraP2, band interpolation and search for valleys (32 atoms, 30 bands, 550 irreducible k-points): 6 s on 4 vCPUs (AMD EPYC).", "Together these used 27 vCPU-hours."]}}